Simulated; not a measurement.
{"formula": "ZnCrTi(PO4)3", "space_group": "R3c", "property": "magnetic ground state among collinear orders", "method": {"name": "r²SCAN+U (U = 1 eV on Cr and 1.4 eV on Ti)", "program": "dft", "known_error": "On oxides and halides with a U in our tests, it told rightly whether a magnet has a net moment or is an antiferromagnet in 158 of 184, missed measured ordered moments by 0.3 μB on average, and gave an order to 10 of 11 that really have none. Its competing phases and elements may have used one too. Put on one zero, their energies agreed within 0.13 meV per atom in nine of ten, but about one magnetic run in fifty ended in another state."}, "notes": ["The moments are spins alone, and a site's is that within a sphere whose radius is about 0.4 of its atom's shortest bond.", "In our tests on oxides, the gap in r²SCAN with a U missed measured ones by 0.5 eV on average, and was about as often too wide as too narrow."], "caution": "Some of these results are doubtful; see the notes after them.", "structure": {"cell": {"a": 8.516, "c": 20.511}, "sites": [["Zn", "6a", 0, 0, 0.0003], ["Cr", "6a", 0, 0, 0.1399], ["Ti", "6a", 0, 0, 0.3549], ["P", "18b", 0.0003, 0.2936, 0.2476], ["O", "18b", 0.0051, 0.1925, 0.3093], ["O", "18b", 0.0209, 0.1835, 0.9232], ["O", "18b", 0.1412, 0.4685, 0.8537], ["O", "18b", 0.1668, 0.4852, 0.2417]], "relaxed_in": "r²SCAN+U (U = 1 eV on Cr and 1.4 eV on Ti)", "starting_structure": "a calculated one from the Materials Project"}, "values": {"magnetic_order": "ferromagnetic", "kind_of_order_is_decided_in_this_method": false, "net_moment_μB_per_formula_unit": 3.0, "magnetisation_T": 0.16, "site_moments_μB": {"Cr": 2.38}, "list_of_orders": [{"order": "parallel spins", "energy_meV_per_magnetic_atom": 0}, {"order": "spins opposed in 1/3 of the Cr–Cr pairs at 5.99 Å", "energy_meV_per_magnetic_atom": 0.1}, {"order": "spins opposed in half of the Cr–Cr pairs at 5.99 Å", "energy_meV_per_magnetic_atom": 0.2}, {"order": "spins opposed in 2/3 of the Cr–Cr pairs at 5.99 Å", "energy_meV_per_magnetic_atom": 0.3}, {"order": "spins opposed in all of the Cr–Cr pairs at 5.99 Å", "energy_meV_per_magnetic_atom": 0.3}]}, "ground_state": {"method": "r²SCAN+U", "program": "dft", "energy_above_hull_meV_per_atom": 8}, "notes_on_the_results": {"notes": ["By their coarse meshes of k-points, the list's energies can be several meV off.", "The lowest orders that were compared lie within 1 meV per magnetic atom of each other, so in this method the crystal would order only below about 10 K, if at all, unless other pairs of spins couple more strongly.", "The magnetic order is undecided, since the lowest states are too close to rank with confidence. One of them has opposed spins and no net moment, and the values are for another.", "This is the lowest state found from six collinear starts. The list's distances and energies, per Cr, are from rougher runs with fewer k-points, on the structure relaxed from parallel spins. The gap depends on the order: in r²SCAN+U and on the same k-points, another state, with opposed spins and no net moment, has a gap that is 0.08 eV wider. The list leaves out the state without moments, which lies at +3316."]}}